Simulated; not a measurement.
{"formula": "LaY2ZrO", "space_group": "P4/mmm", "property": "electric field gradients and quadrupole couplings", "method": {"name": "r²SCAN", "program": "dft", "known_error": "These runs use the DFT code's usual PAW data, as the ground state did."}, "notes": ["The gradients are for atoms at rest. Vzz is the tensor's principal value of largest size. A coupling is the size of eQVzz/h, for the isotope's tabulated quadrupole moment Q (Stone, IAEA, INDC(NDS)-0833, 2021).", "The gradients are those of the magnetic state, whose order, uneven filling of the orbitals or slight distortion can give a site a gradient or an asymmetry that the structure's symmetry forbids. Where it makes a site's atoms differ, the largest is given. An NQR line leaves out the hyperfine field of that order, which would split it."], "caution": "Some of these results are doubtful; see the notes after them.", "values": {"sites": {"La": {"Vzz_1e21_V_per_m2": -17.4, "asymmetry": 0.0, "Vzz_axis": "along c (towards a neighbouring O)", "isotope": "139La", "quadrupole_coupling_size_MHz": 86.7, "highest_NQR_line_MHz": 18.6}, "Y": {"Vzz_1e21_V_per_m2": -7.21, "asymmetry": 0.23}, "Zr": {"Vzz_1e21_V_per_m2": -9.05, "asymmetry": 0.0, "isotope": "91Zr", "quadrupole_coupling_size_MHz": 38.5, "highest_NQR_line_MHz": 11.6}, "O": {"Vzz_1e21_V_per_m2": 0.8, "asymmetry": 0.0, "isotope": "17O", "quadrupole_coupling_size_MHz": 0.494, "highest_NQR_line_MHz": 0.148}}}, "structure": {"cell": {"a": 4.732, "c": 5.307}, "sites": [["La", "1a", 0, 0, 0], ["Y", "2e", 0, 0.5, 0.5], ["Zr", "1c", 0.5, 0.5, 0], ["O", "1b", 0, 0, 0.5]], "relaxed_in": "r²SCAN", "starting_structure": "a calculated one from the Alexandria database"}, "ground_state": {"method": "r²SCAN", "program": "dft", "energy_above_hull_meV_per_atom": 122, "magnetic_order": "ferromagnetic", "kind_of_order_is_decided_in_this_method": false}, "notes_on_the_results": {"notes": ["At Y, Zr and O, a coarser mesh of k-points may change the gradient by up to a quarter, or by 0.04 × 10²¹ V/m² where it is small.", "The remaining notes are on the crystal's structure and ground state.", "DFT often gives a metal weak moments that the real one lacks, so this one's may not be real."]}, "run_times": {"this_property": ["r²SCAN single point with electric field gradients (5 atoms, 3,168 k-points, spin-polarised): 2.5 min on 4 vCPUs (Intel Xeon).", "r²SCAN single point with electric field gradients on a coarser k-mesh as a check (5 atoms, 1,536 k-points, spin-polarised): 1.8 min on 4 vCPUs (Intel Xeon).", "Together these used 17 vCPU-minutes."]}}